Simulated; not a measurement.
{"formula": "GaSe", "space_group": "C2/m", "property": "point defect", "of": {"defect": "interstitial H"}, "method": {"name": "r²SCAN+rVV10 supercell at one k-point, searched from several starting structures in PBEsol, corrected for its size, and set against HSE06's band edges", "program": "VASP 6.6.1, with our DFT code for the band edges and the permittivity, and pydefect 0.10.1 for the correction", "known_error": "Hydrogen's levels were 0.07 eV from measured ones on average in eight semiconductors; formation energies were 0.5 eV off for Schottky and Frenkel pairs, nearly all in halides, and a like calculation of neutral oxygen vacancies was 0.8 eV off."}, "notes": ["Charges from +1 to −1 were calculated, in a supercell of 48 atoms whose images lie 10.0 Å apart. There, at one mean-value k-point, away from Γ, VASP relaxed 14 defect structures with PBEsol, and then, with r²SCAN+rVV10, the best at each charge that the defect held. A relaxation stops, often at its first step in the second functional, once it is predicted to gain under 4 meV more in the first or 8 meV in the second, and that gain is counted. One that runs out of steps may have up to 50 meV left. The size correction (after Kumagai and Oba) uses a static permittivity of 6.2 to 11.2 by axis.", "H₂ is taken as no richer than at 1000 K and 1 bar, and all else is at 0 K.", "Only its likeliest places were calculated, so a lower one may have been missed. Only the nearest neighbours are listed, so longer bonds may be left out.", "The remaining notes are on the crystal's structure and ground state.", "The gap in r²SCAN+rVV10 is typically 20 to 30% too narrow, by our tests."], "structure": {"cell": {"a": 16.601, "b": 3.757, "c": 9.818, "beta": 104.74}, "sites": [["Ga", "4i", 0.0665, 0, 0.0876], ["Ga", "4i", 0.2539, 0, 0.699], ["Ga", "4i", 0.3623, 0, 0.5754], ["Se", "4i", 0.0441, 0, 0.3296], ["Se", "4i", 0.3438, 0, 0.3202], ["Se", "4i", 0.3423, 0, 0.9418]], "relaxed_in": "r²SCAN+rVV10", "starting_structure": "a calculated one from the Alexandria database"}, "values": {"host_band_gap_eV": 2.15, "stable_charges": [1, -1], "transition_levels": [{"charges": "+1/-1", "above_valence_band_eV": 1.3, "below_conduction_band_eV": 0.86}], "formation_energy_with_fermi_level_at_valence_band_top_eV": {"+1": 0.51, "0": 2.3, "-1": 3.1}, "formation_energy_with_fermi_level_in_mid_gap_eV": 1.58, "growth_for_these_energies": {"favours_the_defect": "most", "chemical_potentials_from_elements_at_0_K_eV": {"H": -0.71}, "in_equilibrium_with": ["H₂ gas at 1000 K and 1 bar"]}, "capture_of_a_carrier": {"charge_before": 0, "captures": "electron", "zero_phonon_line_eV": 1.35, "relaxation_energy_eV": 1.56, "mean_phonon_energy_meV": null, "huang_rhys_factor": null, "classical_barrier_to_nonradiative_capture_eV": null, "emission_peak_if_radiative_eV": null, "emission_width_at_300_K_eV": null}}, "ground_state": {"method": "r²SCAN+rVV10", "program": "our DFT code", "energy_above_hull_meV_per_atom": 17, "magnetic_order": "none"}, "notes_on_the_results": {"notes": ["Aligned by the mean electrostatic potential, HSE06's valence-band top lies 0.21 eV below r²SCAN+rVV10's, and its conduction-band bottom 0.27 eV above r²SCAN+rVV10's, whose gap is 1.68 eV with the supercell's settings. Unless it is said below, a deep level stays put while those edges move, so its depth changes by that edge's shift.", "The level (+1/−1) takes more than one electron at once (negative U), and there the charge 0 lies 0.49 eV higher.", "At a charge of +1, it has 2 Ga at 1.66 Å. At a charge of −1, it has 3 Ga at 1.80 to 1.97 Å.", "At a charge of 0 the defect can capture an electron from the conduction-band bottom, which frees 1.35 eV. The atoms then rearrange, by 9.0 amu^½ Å in mass-weighted distance, and give 1.56 eV to phonons, which is more than that, so it gives off no light. Of that relaxation, 0.05 eV is the correction for the cell's size, mostly for the ions' polarisation beyond it. The motion and its forces are only those within the cell. An atom moves by 1.5 Å or more, so that distance is too long if a like site lies nearer. By the forces that set off that motion, the phonons' mean energy is 8 meV, and so the Huang–Rhys factor is 188. The two states' parabolas cross 0.01 eV up, which is the classical barrier to capture without light. Any error in HSE06's gap passes into these energies. This capture is at the level (0/−1), 0.81 eV above the valence-band top and 1.35 eV below the conduction-band bottom. That isn't among the levels above, since the state at a charge of 0 misses being stable by 0.49 eV where it comes nearest. In that state, with one unpaired electron and 68% of the atoms' spin on two Ga and two Se, it has 2 Ga at 1.67 Å. One pair of parabolas doesn't describe so long a move, so the phonons' energy, the Huang–Rhys factor and the barrier can't be trusted. In our tests in GaN, this method's emission peaks were 0.15 to 0.9 eV too low.", "The remaining notes are on the crystal's structure and ground state.", "The crystal lies 17 meV per atom above another structure of this formula, a measured one (COD 2105478) in space group P-6m2."]}, "run_times": {"this_property": ["Our DFT code, r²SCAN single point, 2 runs (12 atoms): 20 s (36 k-points) and 36 s (144 k-points) on 4 vCPUs (AMD EPYC).", "Our DFT code, r²SCAN single point with band energies (12 atoms, 36 k-points, bands at 61 k-points): 8 s on 16 vCPUs (AMD EPYC).", "Our DFT code, r²SCAN single point with band energies (12 atoms, 36 k-points, bands at 5 k-points): 16 s on 4 vCPUs (AMD EPYC).", "Our DFT code, HSE06 single point with band energies (12 atoms, 36 k-points, bands at 3 k-points): 1.9 min on 16 vCPUs (Intel Xeon).", "Our DFT code, r²SCAN single point with band energies (12 atoms, 60 k-points, bands at 4 k-points): 12 s on 4 vCPUs (Intel Xeon).", "Our DFT code, r²SCAN DFPT Γ-point phonons, permittivity and Born charges with their ground state (12 atoms, 60 k-points, further k-points of its own for the field's response): 95 s on 16 vCPUs (Intel Xeon).", "pydefect, finite-size charge corrections, 16 runs: 2 s each on 4 vCPUs (Intel Xeon), summing to 32 s.", "Its runs, timed or not, include those on the perfect crystal, and any on an element, but not those behind its hull of competing phases."]}}